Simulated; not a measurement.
{"material": "amorphous SiO₂/largely crystalline HfO₂ with an oxide layer of 50% Ba and 50% Sr", "family": "dipole layers between amorphous silica and largely crystalline hafnia", "design": {"dopant": "Ba", "codopant": "Sr", "share": 50}, "added_cations_1e14_per_cm2": {"Ba": 3.63, "Sr": 3.63}, "method": "Learned potentials made this structure. NEP89 quenched the two films, and PET-MAD relaxed them, and then, with every mass set to 25 u, melted the middle of the stack at 5000 K, held it at 3200 K for 4.5 ps, cooled it to 1400 K in 9 ps and then to 100 K, and relaxed it. r²SCAN at 500 eV (PAW, Γ point, dipole correction) then relaxed it for up to 12 steps, towards 0.12 eV/Å. Atoms tagged 0 stayed where the potentials put them, and those tagged 2 moved as one body. The undoped stacks' and crystalline oxides' values were calculated beforehand in the DFT code, with the same PAW files. A threshold shift is the vacuum step of a blank, which is the same stack with a layer of HfO₂, less this stack's.", "check_against_measurements": "This method missed its check: for six elements, differences between mean shifts were 0.32 V off, where 0.25 was allowed and predicting no change gives 0.44. That supports a large change's direction, and not its size. The other quantities are unchecked. No measured shift was compared for Ba. Measured with Sr alone, in other stacks: the most negative of five caps of unknown dose (Kirsch et al., Applied Physics Letters, 2008), whose shifts were 0.25 to 0.6 V in size (Sivasubramani et al., VLSI Symposium 2007).", "limits": "There is no silicon channel, gate metal or fixed charge, and the layer was put at the interface by hand. The potentials have no explicit long-range electrostatics. PET-MAD's energies favour large dipoles more than r²SCAN's do, so it probably exaggerates differences between layers. The slab's free faces can set its gap. The melt's height is fixed by an assumed volume for each oxide, which the added thickness mostly repeats.", "note": "This is one small glass. Its step scatters from glass to glass by 0.6 to 1.2 V, depending on the layer, so only the mean of many is a prediction. A state's shares are as the DFT code divides it among the atoms, and another division would give other shares.", "zero_of_the_shifts": "The blank only adds HfO₂ to HfO₂, which should shift nothing, yet its vacuum step lies 0.26 ± 0.05 V from that of the stack with no layer, for an unknown cause. So the zero of these shifts is unsure by about that much, and those from the blank were mostly more negative than the measured ones.", "threshold_shift_of_all_cells_V": {"mean": -1.174, "standard_error": 0.09, "cells": 127, "mean_from_the_stack_with_no_layer": -0.912}, "r2SCAN": {"vacuum_step_hafnia_less_silica_eV": 0.401, "slab_gap_eV": 3.678, "highest_filled_state_shares": {"O": 0.95, "Si": 0.0, "Hf": 0.05, "Ba": 0.0, "Sr": 0.0}, "lowest_empty_state_shares": {"O": 0.66, "Si": 0.27, "Hf": 0.0, "Ba": 0.03, "Sr": 0.04}, "threshold_shift_V": -1.818, "largest_force_left_eV_per_angstrom": 0.067, "dopants": {"Ba": {"effective_coordination_number": 5.31, "oxygen_bond_angstrom": 2.676, "share_of_its_oxygens_on_Si": 0.79, "share_of_its_oxygens_on_Hf": 0.47}, "Sr": {"effective_coordination_number": 5.32, "oxygen_bond_angstrom": 2.471, "share_of_its_oxygens_on_Si": 0.68, "share_of_its_oxygens_on_Hf": 0.53}}, "Si_O_Si_bridges": 39, "oxygens_on_one_Si": 18, "O_O_bonds": 0}, "structure_from_the_learned_potentials": {"cell_angstrom": [10.5, 10.5, 29.0], "elements": "O O O O O O Si O O O O O Si Si O O Si O O Si O O Si Si O O O Si O Si Si O O O O O Si O O O Si O O Si Si Si O Si Si Si Si Si O O Si Si O O O O O Si O O Si O O O O O O O Hf O Hf Hf O Hf Hf Hf O Hf O O O O O O O Hf Hf O Hf Hf O O O O Hf O O O Hf O O O O Hf O O O O O Hf O O O Hf Hf Hf O Hf O O O Hf Hf O O O O O O O O O O Hf Hf O O O Hf O Ba O Ba O Sr O Ba Sr O Sr O Sr O O Ba O", "tags": "1101110100001111010000111111010101100110101000101111100111111001100000012111212122221221212121112122112121121112211121111222212211221222212111221111111111111111", "positions_angstrom": [[7.94, 4.62, 10.35], [3.103, 3.376, 14.514], [5.738, 10.232, 6.144], [4.598, 7.958, 11.551], [4.143, 5.577, 13.22], [0.29, 1.901, 18.224], [6.43, 6.566, 7.372], [6.101, 5.842, 11.571], [1.25, 0.537, 7.257], [0.655, 1.933, 5.136], [3.642, 8.702, 6.582], [6.142, 5.999, 8.894], [3.505, 1.921, 15.141], [3.47, 7.926, 10.337], [10.051, 1.329, 8.984], [3.208, 0.587, 14.258], [0.728, 7.141, 7.773], [2.114, 1.573, 9.445], [9.621, 7.134, 5.226], [8.644, 1.46, 8.111], [10.139, 5.967, 7.53], [3.02, 0.403, 5.464], [3.284, 7.072, 16.551], [6.381, 1.36, 15.719], [7.457, 2.14, 14.683], [5.338, 1.844, 12.91], [0.702, 5.028, 10.247], [3.03, 4.367, 13.18], [0.461, 9.756, 5.031], [5.178, 6.714, 12.559], [0.999, 1.764, 8.293], [1.514, 4.825, 13.194], [2.16, 6.698, 7.12], [0.729, 7.52, 9.345], [5.728, 3.186, 10.613], [4.944, 6.432, 6.657], [1.363, 0.512, 5.64], [7.731, 2.34, 9.111], [7.897, 7.38, 10.296], [7.773, 0.113, 7.885], [3.375, 0.466, 9.501], [8.379, 9.39, 5.714], [0.593, 9.381, 14.025], [7.14, 9.61, 6.771], [4.124, 10.233, 6.521], [3.674, 7.267, 7.292], [3.358, 3.353, 11.892], [10.28, 2.947, 6.121], [0.881, 6.518, 10.71], [9.704, 10.158, 14.483], [8.445, 2.022, 13.339], [7.332, 3.13, 10.481], [2.02, 6.036, 16.437], [0.056, 8.493, 7.177], [9.87, 8.713, 5.724], [4.693, 2.4, 11.596], [7.965, 2.316, 11.766], [2.452, 6.92, 11.038], [8.821, 9.092, 15.264], [10.477, 7.178, 11.859], [4.998, 2.246, 15.676], [9.252, 5.818, 6.174], [8.962, 2.128, 6.659], [4.279, 1.075, 10.675], [7.075, 6.041, 10.261], [9.746, 4.379, 5.53], [3.961, 7.389, 8.888], [6.796, 8.162, 7.435], [7.65, 5.815, 6.579], [4.055, 0.388, 8.015], [0.745, 3.134, 7.437], [2.961, 9.486, 10.065], [5.284, 6.814, 22.439], [8.635, 5.756, 16.267], [1.809, 10.084, 15.548], [8.788, 5.811, 18.273], [5.283, 2.93, 23.912], [7.135, 8.49, 19.79], [3.534, 4.226, 23.542], [1.991, 0.74, 18.553], [1.784, 2.93, 23.914], [7.035, 9.477, 23.54], [0.034, 0.447, 22.154], [7.034, 2.976, 21.958], [5.31, 9.6, 20.188], [5.286, 8.182, 23.91], [5.284, 0.122, 23.964], [3.51, 4.806, 18.419], [3.532, 2.975, 21.957], [1.656, 5.815, 18.606], [3.534, 9.476, 23.54], [8.932, 9.538, 19.66], [7.032, 4.226, 23.542], [10.462, 3.142, 19.776], [5.167, 7.074, 20.207], [1.669, 4.353, 20.064], [3.534, 0.448, 22.15], [8.779, 4.427, 19.853], [8.782, 6.812, 22.44], [0.037, 8.226, 21.954], [3.691, 9.965, 18.259], [8.708, 1.935, 20.221], [0.034, 9.474, 23.541], [1.794, 1.846, 20.33], [3.535, 5.699, 22.153], [5.313, 4.345, 20.172], [3.707, 1.951, 18.544], [1.783, 6.812, 22.438], [2.425, 1.514, 16.327], [2.985, 8.381, 15.62], [6.835, 4.474, 18.125], [8.784, 8.181, 23.911], [8.783, 0.123, 23.969], [7.106, 3.267, 19.878], [0.064, 4.569, 18.114], [1.807, 7.065, 20.297], [0.035, 2.974, 21.96], [5.363, 0.498, 18.676], [0.009, 8.389, 19.89], [3.476, 3.367, 19.901], [4.814, 6.438, 16.524], [5.285, 1.563, 22.439], [3.535, 8.225, 21.955], [1.784, 5.372, 23.965], [5.283, 5.372, 23.967], [5.309, 5.763, 18.655], [1.784, 1.562, 22.442], [8.785, 2.931, 23.915], [7.051, 7.038, 18.338], [5.642, 1.765, 20.226], [8.78, 5.372, 23.968], [7.032, 5.698, 22.152], [1.708, 9.646, 19.919], [7.037, 8.227, 21.954], [1.783, 8.18, 23.909], [7.036, 0.45, 22.152], [1.785, 0.121, 23.967], [3.509, 8.581, 19.84], [0.033, 4.226, 23.544], [1.025, 9.865, 17.333], [10.357, 0.82, 15.403], [8.778, 7.084, 20.318], [8.786, 1.563, 22.443], [0.032, 5.698, 22.154], [0.069, 6.805, 14.468], [5.906, 7.456, 13.76], [9.378, 9.116, 10.76], [10.464, 7.128, 18.317], [0.497, 3.286, 11.583], [9.602, 3.079, 13.593], [0.482, 3.377, 15.833], [9.024, 0.3, 17.623], [6.81, 1.575, 17.279], [5.032, 9.954, 13.165], [8.909, 0.418, 13.213], [6.74, 8.203, 16.058], [6.113, 10.375, 15.251], [3.223, 7.382, 18.193], [6.478, 4.718, 15.29], [6.78, 9.639, 18.128]]}, "structure_after_r2SCAN": {"cell_angstrom": [10.5, 10.5, 29.0], "elements": "O O O O O O Si O O O O O Si Si O O Si O O Si O O Si Si O O O Si O Si Si O O O O O Si O O O Si O O Si Si Si O Si Si Si Si Si O O Si Si O O O O O Si O O Si O O O O O O O Hf O Hf Hf O Hf Hf Hf O Hf O O O O O O O Hf Hf O Hf Hf O O O O Hf O O O Hf O O O O Hf O O O O O Hf O O O Hf Hf Hf O Hf O O O Hf Hf O O O O O O O O O O Hf Hf O O O Hf O Ba O Ba O Sr O Ba Sr O Sr O Sr O O Ba O", "tags": "1101110100001111010000111111010101100110101000101111100111111001100000012111212122221221212121112122112121121112211121111222212211221222212111221111111111111111", "positions_angstrom": [[8.165, 4.752, 10.093], [3.528, 3.672, 14.38], [5.738, 10.232, 6.144], [4.842, 8.057, 11.373], [4.489, 5.857, 13.112], [0.88, 2.226, 17.864], [6.43, 6.566, 7.372], [6.484, 5.985, 11.532], [1.25, 0.537, 7.257], [0.655, 1.933, 5.136], [3.642, 8.702, 6.582], [6.142, 5.999, 8.894], [3.968, 2.191, 14.885], [3.578, 8.026, 10.326], [10.054, 1.306, 8.968], [3.557, 0.933, 13.927], [0.728, 7.141, 7.773], [2.122, 1.61, 9.442], [9.621, 7.134, 5.226], [8.644, 1.46, 8.111], [10.139, 5.967, 7.53], [3.02, 0.403, 5.464], [3.899, 7.378, 16.163], [6.826, 1.593, 15.421], [7.892, 2.316, 14.373], [5.659, 2.0, 12.71], [1.005, 5.107, 10.164], [3.393, 4.653, 13.071], [0.461, 9.756, 5.031], [5.535, 6.932, 12.418], [0.999, 1.764, 8.293], [1.868, 5.06, 13.072], [2.16, 6.698, 7.12], [0.834, 7.57, 9.322], [5.925, 3.409, 10.48], [4.944, 6.432, 6.657], [1.363, 0.512, 5.64], [7.733, 2.413, 8.987], [8.057, 7.496, 9.959], [7.773, 0.113, 7.885], [3.443, 0.567, 9.504], [8.379, 9.39, 5.714], [1.1, 9.642, 13.691], [7.14, 9.61, 6.771], [4.124, 10.233, 6.521], [3.674, 7.267, 7.292], [3.666, 3.608, 11.79], [10.28, 2.947, 6.121], [1.026, 6.583, 10.697], [10.241, 10.45, 14.152], [8.859, 2.245, 13.047], [7.522, 3.296, 10.326], [2.645, 6.338, 16.061], [0.056, 8.493, 7.177], [9.87, 8.713, 5.724], [4.935, 2.592, 11.461], [8.218, 2.496, 11.557], [2.531, 7.138, 11.126], [9.329, 9.448, 14.974], [10.518, 7.176, 11.787], [5.466, 2.504, 15.395], [9.252, 5.818, 6.174], [8.962, 2.128, 6.659], [4.39, 1.3, 10.557], [7.277, 6.143, 10.106], [9.746, 4.379, 5.53], [3.961, 7.389, 8.888], [6.796, 8.162, 7.435], [7.65, 5.815, 6.579], [4.055, 0.388, 8.015], [0.745, 3.134, 7.437], [3.091, 9.598, 10.102], [5.915, 7.165, 22.043], [9.225, 6.061, 15.931], [2.298, 10.346, 15.262], [9.412, 6.151, 17.964], [5.914, 3.281, 23.517], [7.751, 8.822, 19.415], [4.164, 4.577, 23.147], [2.579, 1.066, 18.215], [2.415, 3.282, 23.519], [7.666, 9.828, 23.144], [0.665, 0.798, 21.758], [7.664, 3.327, 21.562], [5.912, 9.94, 19.826], [5.917, 8.533, 23.514], [5.914, 0.473, 23.569], [4.135, 5.133, 18.044], [4.163, 3.326, 21.562], [2.281, 6.141, 18.229], [4.165, 9.828, 23.144], [9.552, 9.865, 19.285], [7.662, 4.577, 23.147], [11.079, 3.487, 19.407], [5.785, 7.42, 19.813], [2.294, 4.696, 19.685], [4.165, 0.799, 21.755], [9.384, 4.766, 19.503], [9.413, 7.163, 22.045], [0.668, 8.578, 21.558], [4.279, 10.281, 17.88], [9.325, 2.268, 19.815], [0.665, 9.825, 23.146], [2.406, 2.201, 19.942], [4.166, 6.05, 21.758], [5.942, 4.695, 19.798], [4.305, 2.266, 18.183], [2.414, 7.163, 22.042], [2.941, 1.729, 16.082], [3.575, 8.693, 15.228], [7.452, 4.784, 17.739], [9.415, 8.532, 23.516], [9.414, 0.474, 23.574], [7.717, 3.585, 19.493], [0.67, 4.898, 17.756], [2.432, 7.407, 19.893], [0.666, 3.325, 21.565], [5.94, 0.813, 18.328], [0.65, 8.744, 19.482], [4.102, 3.702, 19.518], [5.424, 6.746, 16.147], [5.916, 1.914, 22.044], [4.166, 8.576, 21.56], [2.414, 5.723, 23.57], [5.914, 5.723, 23.571], [5.929, 6.085, 18.294], [2.415, 1.913, 22.046], [9.416, 3.283, 23.519], [7.662, 7.356, 17.972], [6.241, 2.115, 19.845], [9.411, 5.723, 23.573], [7.663, 6.049, 21.757], [2.336, 9.988, 19.582], [7.668, 8.578, 21.559], [2.414, 8.532, 23.513], [7.667, 0.801, 21.756], [2.416, 0.473, 23.572], [4.123, 8.905, 19.458], [0.664, 4.577, 23.148], [1.536, 10.126, 17.045], [10.914, 1.109, 15.054], [9.412, 7.417, 19.903], [9.417, 1.915, 22.048], [0.662, 6.05, 21.759], [0.588, 7.104, 14.359], [6.31, 7.79, 13.498], [9.556, 9.172, 10.683], [11.087, 7.451, 17.915], [1.066, 3.344, 11.503], [9.975, 3.338, 13.287], [0.95, 3.658, 15.53], [9.583, 0.647, 17.29], [7.342, 1.882, 16.937], [5.312, 10.103, 12.996], [9.435, 0.682, 12.88], [7.296, 8.489, 15.751], [6.478, 10.612, 15.002], [3.828, 7.712, 17.793], [7.109, 4.939, 15.053], [7.383, 9.958, 17.77]]}, "run_times": ["melt and quench of 2 cells with the learned potential PET-MAD, 64 runs (160 atoms): 2,020 to 5,320 s each on 4 vCPUs (AMD EPYC, Intel Xeon).", "r²SCAN relaxation, 127 runs (160 atoms): 115 to 1,219 s each on 16 vCPUs (AMD EPYC, Intel Xeon).", "HSE06 single point, 4 runs (160 atoms): 393 to 486 s each on 16 vCPUs (AMD EPYC)."]}